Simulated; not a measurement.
{"formula": "Mg5Pd2", "space_group": "P6_3/mmc", "property": "orbital make-up of the electronic states", "method": {"name": "r²SCAN, with Löwdin's projections of the states", "program": "our DFT code", "known_error": "In our tests on 61 crystals, our DFT code and VASP agreed within 0.05 eV on a centre and 1 point on a share nine times in ten, but another choice of orbitals often changes a share by 10 to 60% of itself, and typically moves a centre by 0.1 eV, or by 0.3 for an early metal's d and 0.7 for a metal's p."}, "notes": ["Our DFT code projects the states on free atoms' orbitals, made orthogonal by Löwdin's method, and our own script averages over energy, so counts and shares are approximate.", "A shell's centre is the mean energy of the middle 80% of its filled states, over all its element's atoms, and its marks are the means around their 10% and 90% points. Its count includes its share of the bonds, so a formally empty shell has one too.", "Energies are from the Fermi level, and states are counted down to −12 eV. A shell may have gaps between its marks, so its centre is a mean and needn't be a level. Weight in a distant band can pull a mark far out, and the centre too.", "Densities of states are of both spins, and are converged to about 5%, except beside narrow peaks and in dips. Those at the Fermi level are averaged over about 0.1 eV, so beside a steep edge they take in its tail."], "caution": "Some of these results are doubtful; see the notes after them.", "values": {"filled_shells": {"Pd 4d": {"electrons_per_atom": 9.7, "centre_eV": -3.26, "lower_mark_eV": -4.1, "upper_mark_eV": -2.4}}, "states_at_the_fermi_level_per_eV_per_atom": 0.38, "mean_states_per_eV_per_atom_in_ranges_from_the_fermi_level": {"−1.5 to 0 eV": 0.34, "−0.3 to 0 eV": 0.42, "0 to 0.3 eV": 0.37, "0 to 1.5 eV": 0.3}, "shares_at_the_fermi_level_percent": {"Pd 4d": 8, "the rest": 92}, "states_at_the_fermi_level_per_eV_per_atom_of_its_element": {"Pd 4d": 0.11}}, "structure": {"cell": {"a": 8.667, "c": 8.125}, "sites": [["Mg", "2a", 0, 0, 0], ["Mg", "6h", 0.5403, 0.0806, 0.25], ["Mg", "12k", 0.1931, 0.3862, 0.0627], ["Pd", "2c", "1/3", "2/3", 0.25], ["Pd", "6h", 0.8772, 0.7544, 0.25]], "relaxed_in": "r²SCAN", "starting_structure": "a measured one from the Crystallography Open Database"}, "ground_state": {"method": "r²SCAN", "program": "our DFT code", "energy_above_hull_meV_per_atom": 0, "magnetic_order": "none"}, "notes_on_the_results": {"notes": ["Within 1.5 eV of the Fermi level the density of states, per eV and atom and averaged over about 0.1 eV, is highest (0.44) at −0.10 eV. Within 1.5 eV of the Fermi level it is lowest (0.23) at +1.40 eV.", "The rest of the states lies in shells that aren't named, such as most elements' outer s, or in no orbital, as between the atoms. At the Fermi level it is so large that the named shells are a poor description. Most metals' empty p shells aren't projected on, so their neighbours' counts and shares take in part of that weight.", "The remaining notes are on the crystal's structure and ground state.", "Learned potentials relaxed some other structures of this formula and put them higher, and DFT didn't calculate them, so one may still be lower."]}, "run_times": {"this_property": ["Our DFT code, r²SCAN single point with density of states (28 atoms, 5×5×5 k-mesh, 648-point k-mesh for the density of states): 52 s on 16 vCPUs (AMD EPYC)."]}}